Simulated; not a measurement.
{"formula": "WOCl4", "space_group": "I4", "property": "Bader charges", "method": {"name": "r²SCAN+rVV10, with Bader's analysis of the density", "program": "our DFT code", "known_error": "In our tests on over 100 crystals, our DFT code's and VASP's mean charges of an element differed by 0.01 e in the median, and by about 0.3 e at most, in perchlorates, where our DFT code's match a calculation with all the electrons."}, "notes": ["A Bader charge is not an oxidation state: in a salt it's usually smaller, and in an alloy it also counts how the atoms share the space.", "Our own script averages the atoms' charges, and gives any maximum of the density on a bond between two like atoms of a non-metal or metalloid to those atoms.", "The values leave out spin–orbit coupling.", "The remaining notes are on the crystal's structure and ground state.", "The gap of a halide in r²SCAN+rVV10 is typically 25 to 35% too narrow, by our tests."], "caution": "The crystal's structure or ground state is in some doubt; see the notes after the results.", "structure": {"cell": {"a": 8.429, "c": 3.901}, "sites": [["W", "2a", 0, 0, 0], ["O", "2a", 0, 0, 0.4438], ["Cl", "8c", 0.0705, 0.7396, 0.9256]], "relaxed_in": "r²SCAN+rVV10", "starting_structure": "a measured one from the Crystallography Open Database"}, "values": {"mean_charges_e": {"W": 2.71, "O": -0.97, "Cl": -0.43}, "mean_basin_volumes_Å3": {"W": 10.3, "O": 13.5, "Cl": 28.7}}, "ground_state": {"method": "r²SCAN+rVV10", "program": "our DFT code", "energy_above_hull_meV_per_atom": 0, "magnetic_order": "none"}, "notes_on_the_results": {"notes": ["The remaining notes are on the crystal's structure and ground state.", "Learned potentials relaxed some other structures of this formula and put them higher, and DFT didn't calculate them, so one may still be lower."]}, "run_times": {"this_property": ["Our DFT code, r²SCAN+rVV10 single point with Bader charges (6 atoms, 320 k-points): 21 s on 4 vCPUs (AMD EPYC)."]}}